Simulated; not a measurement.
{"formula": "La2W2O9", "space_group": "P-1", "property": "doping limits", "method": {"name": "r²SCAN supercells of the charged native defects, at one k-point, corrected for their size, and set against HSE06's band edges", "program": "VASP 6.6.1, with our DFT code for the band edges and the permittivity, and pydefect 0.10.1 for the correction", "known_error": "Where two crystals' limits differed by 0.75 eV or more, the one with the lower value had reached the higher measured carrier density in 26 of 26 p-type pairs, mostly against three oxides, and 36 of 47 n-type ones, and in wide gaps the limits can be too hopeful by 0.7 eV or more."}, "notes": ["The limits are from vacancies of La, W and O; the vacancy of a whole WO₅ ion; interstitial La, W and O; the antisites O on La, O on W, La on O, W on O, W on La and La on W. Of the sites of O, only three were calculated. Net charges are in brackets, with any spin. With its electrons paired, each is taken at its usual charges, or, if it has none, at growing charges of both signs, up to one that is too great for it, and beyond 4 only as far as its ions' full charges lead. Unpaired electrons are tried where one of those states has a level for them. A listed state needn't be the defect's stable one anywhere in the gap, and at a high charge may include carriers that the host traps beside it. No molecular ion was calculated as an interstitial. The supercell has 78 atoms, and its images lie 9.7 Å apart. There, at one mean-value k-point, away from Γ, VASP relaxed 119 defect structures with PBEsol, and then, with r²SCAN, each defect's best at each charge that it held. A relaxation stops, often at its first step in the second functional, once it is predicted to gain under 4 meV more in the first or 8 meV in the second, and that gain is counted. One that runs out of steps may have up to 50 meV left. The size correction (after Kumagai and Oba) uses a static permittivity of 15 to 39 by axis.", "A limit is the Fermi level at which the first of these native defects costs nothing, and says nothing of whether a dopant dissolves or is shallow.", "The remaining notes are on the crystal's structure and ground state.", "In a wide-gap oxide of Ti, V, Nb, Ta, Mo or W, the gap in r²SCAN is typically 0 to 15% below the measured edge of absorption, by our tests."], "caution": "Some of these results are doubtful; see the notes after them.", "structure": {"cell": {"a": 7.048, "b": 7.292, "c": 7.304, "alpha": 70.42, "beta": 83.41, "gamma": 84.98}, "sites": [["La", "2i", 0.124, 0.4123, 0.2708], ["La", "2i", 0.3427, 0.8486, 0.742], ["W", "2i", 0.2219, 0.9385, 0.2711], ["W", "2i", 0.3435, 0.3543, 0.7971], ["O", "2i", 0.0091, 0.0955, 0.2288], ["O", "2i", 0.1581, 0.7459, 0.4909], ["O", "2i", 0.1545, 0.354, 0.65], ["O", "2i", 0.1818, 0.5282, 0.9038], ["O", "2i", 0.2275, 0.8181, 0.0887], ["O", "2i", 0.3127, 0.0899, 0.4166], ["O", "2i", 0.3564, 0.1973, 0.0544], ["O", "2i", 0.4786, 0.4649, 0.292], ["O", "2i", 0.4873, 0.1542, 0.7233]], "relaxed_in": "r²SCAN", "starting_structure": "a measured one from the Crystallography Open Database"}, "values": {"host_band_gap_eV": 4.49, "p_type_limit_above_valence_band_eV": null, "n_type_limit_below_conduction_band_eV": null, "growth_for_these_limits": "the best for each doping"}, "ground_state": {"method": "r²SCAN", "program": "our DFT code", "energy_above_hull_meV_per_atom": 0, "magnetic_order": "none"}, "notes_on_the_results": {"notes": ["Aligned by the mean electrostatic potential, HSE06's valence-band top lies 0.69 eV below r²SCAN's, and its conduction-band bottom 0.41 eV above r²SCAN's, whose gap is 3.39 eV with the supercell's settings. These values leave out spin–orbit coupling, which narrows the ground state's gap by 0.02 eV. HSE06 can make a gap this wide too narrow, and both limits too hopeful. In our tests the limits were up to 0.7 eV too hopeful in main-group oxides and nitrides, and the gaps fell shortest in salts, while those of titanates and a tantalate were about right. The chemical potentials are bounded by the crystal's competing phases, calculated in our DFT code with r²SCAN at 0 K, and by O₂ at 1000 K and 1 bar, with free energies from CODATA and the NIST-JANAF tables. Any lower form of its own formula is ignored.", "p-type limit: not settled, since the whole cell rearranged around W on O (8+), which might pin first. The structures that did settle put it at 1.63 eV or more, counted from the valence-band top into the gap. With the Fermi level at that value, the O vacancy (2+) costs nothing. This is with chemical potentials, counted from the elements at 0 K, of −8.74 eV for La, −6.02 eV for W and −1.10 eV for O, in equilibrium with O₂ gas at 1000 K and 1 bar and solid La₂W₃O₁₂ from the Materials Project.", "In that growth, with the Fermi level at the valence-band top, the formation energies, in the order in which the donors would pin it, are −3.27 eV for the O vacancy (2+), −8.13 eV for interstitial W (6+), −4.05 eV for W on La (3+), −6.11 eV for interstitial W (5+, spin 1/2), −4.79 eV for the WO₅ vacancy (4+), −7.38 eV for W on O (7+, spin 1/2), −5.89 eV for W on O (6+), −3.82 eV for W on O (5+, spin 1/2), −3.17 eV for La on O (5+), −1.85 eV for interstitial La (3+), −0.82 eV for W on La (2+, spin 1/2), −1.28 eV for La on O (4+, spin 1/2), −0.77 eV for W on O (4+), 2.02 eV for La on O (3+), 1.63 eV for interstitial La (2+, spin 1/2), 2.54 eV for W on O (3+, spin 1/2), 5.01 eV for O on W (4+), 3.83 eV for O on W (3+, spin 3/2), 5.23 eV for O on W (2+), 5.80 eV for W on O (2+), 5.93 eV for La on O (2+, spin 1/2), 6.69 eV for O on W (+, spin 1/2), 9.77 eV for W on O (+, spin 1/2) and 10.95 eV for La on O (+). Where a defect costs more at a greater charge, by these energies it never takes that charge with the Fermi level in the gap. For a lower form of O on W (4+) and a lower form of La on O (5+) there is only a rough estimate from PBEsol, by which each would pin the Fermi level later. Around the O vacancy (2+), its nearest W (at first 1.93 Å away) moves about 0.4 Å outwards.", "n-type limit: not settled, since the atoms didn't settle around O on La (5−), which might pin first. The structures that did settle put it at 0.10 eV or more, counted from the conduction-band bottom into the gap. With the Fermi level at that value, interstitial O (2−) costs nothing. This is with chemical potentials, counted from the elements at 0 K, of −4.78 eV for La, 0.00 eV for W and −3.32 eV for O, in equilibrium with elemental W and solid La₂WO₆ from the Materials Project.", "In that growth, with the Fermi level at the conduction-band bottom, the formation energies, in the order in which the acceptors would pin it, are −0.19 eV for interstitial O (2−), −0.10 eV for the La vacancy (3−), 0.21 eV for La on W (3−), 0.57 eV for the W vacancy (6−), 2.69 eV for the W vacancy (5−, spin 1/2), 4.64 eV for O on W (6−), 5.74 eV for O on W (5−, spin 1/2), 2.99 eV for La on W (2−, spin 1/2), 4.53 eV for O on La (3−), 7.96 eV for O on W (4−), 2.48 eV for interstitial O (−, spin 1/2), 9.09 eV for O on W (3−, spin 1/2), 7.16 eV for O on La (2−, spin 1/2), 12.32 eV for O on W (2−), 9.18 eV for La on O (−), 9.33 eV for O on La (−) and 14.94 eV for O on W (−, spin 1/2). For a lower form of O on W (6−) there is only a rough estimate from PBEsol, by which it would pin the Fermi level later. Interstitial O (2−) has 2 W at 1.95 to 2.14 Å, 1 O at 2.31 Å and 1 La at 2.38 Å.", "O on La (+) is left out, since it doesn't hold that charge here, and takes electrons from the valence band or from distant atoms. O on W (8−), O on W (7−), La on O (3−), La on O (2−), W on O (2−) and W on O (−) are left out, since each doesn't hold that charge here, and gives electrons to the conduction band or to distant atoms. Whether a defect holds a charge was tested only in PBEsol or r²SCAN, so a state that is left out might be held with the Fermi level between r²SCAN's band edge and HSE06's. One of the runs for O on La (5−) gave no usable energy, so a cheaper form may have been missed. A hole or an electron in a wide orbital that is made of a band's own states is taken to move with that band's edge from r²SCAN to HSE06. The formation energies above include that change, which is 0.81 eV for La on O (+), 0.41 eV for La on O (2+, spin 1/2), 0.41 eV for W on O (+, spin 1/2) and 1.63 eV for La on O (−).", "Another form of this crystal is 4 meV per atom lower, so this one may be unstable to a distortion that this supercell can't hold."]}, "run_times": {"this_property": ["Our DFT code, r²SCAN single point (26 atoms, 36 k-points): 26 s on 4 vCPUs (Intel Xeon Platinum 8259CL).", "Our DFT code, HSE06 single point with band energies (26 atoms, 3×3×3 k-mesh, bands at 1 k-point): 2.2 min on 16 vCPUs (AMD EPYC).", "Our DFT code, r²SCAN single point with band energies (26 atoms, 60 k-points, bands at 4 k-points): 65 s on 4 vCPUs (Intel Xeon Platinum 8259CL).", "Our DFT code, r²SCAN DFPT Γ-point phonons, permittivity and Born charges with their ground state (26 atoms, 36 k-points, further k-points of its own for the field's response): 6 s on one H100 GPU.", "pydefect, finite-size charge corrections, 161 runs: 1 to 4 s each on 4 vCPUs, summing to 7.1 min.", "Its runs, timed or not, include those on the perfect crystal, and any on an element, but not those behind its hull of competing phases."]}}